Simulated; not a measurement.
{"formula": "Tl3O(OH)", "space_group": "C2/m", "property": "Bader charges", "method": {"name": "r²SCAN+rVV10, with Bader's analysis of the density", "program": "our DFT code", "known_error": "In our tests on over 100 crystals, our DFT code's and VASP's mean charges of an element differed by 0.01 e in the median, and by about 0.3 e at most, in perchlorates, where our DFT code's match a calculation with all the electrons."}, "notes": ["Sites are numbered by element in the order of the structure's list, and are given only where an element's atoms differ by 0.05 e or more.", "A Bader charge is not an oxidation state: in a salt it's usually smaller, and in an alloy it also counts how the atoms share the space.", "Our own script averages the atoms' charges, and gives any maximum of the density on a bond between two like atoms of a non-metal or metalloid to those atoms.", "The values leave out spin–orbit coupling."], "caution": "The crystal's structure or ground state is in some doubt; see the notes after the results.", "values": {"mean_charges_e": {"Tl": 0.62, "O": -1.18, "H": 0.52}, "charges_of_unlike_sites_e": {"Tl1": 0.62, "Tl2": 0.66, "Tl3": 0.57}, "mean_basin_volumes_Å3": {"Tl": 29.9, "O": 15.5, "H": 2.9}}, "structure": {"cell": {"a": 21.608, "b": 3.536, "c": 6.962, "beta": 111.46}, "sites": [["Tl", "4i", 0.071, 0, 0.1862], ["Tl", "4i", 0.2347, 0, 0.2289], ["Tl", "4i", 0.4252, 0, 0.2836], ["O", "4i", 0.197, 0, 0.5378], ["O", "4i", 0.4613, 0, 0.6466], ["H", "4i", 0.1577, 0, 0.5729]], "relaxed_in": "r²SCAN+rVV10", "starting_structure": "a calculated one from the Alexandria database"}, "ground_state": {"method": "r²SCAN+rVV10", "program": "our DFT code", "energy_above_hull_meV_per_atom": 62, "magnetic_order": "none"}, "notes_on_the_results": {"notes": ["The remaining notes are on the crystal's structure and ground state.", "At its size, the gap in r²SCAN+rVV10 is typically 20 to 40% too narrow, by our tests, and can be under half the real one."]}, "run_times": {"this_property": ["Our DFT code, r²SCAN+rVV10 single point with Bader charges (12 atoms, 192 k-points): 15 s on 16 vCPUs (Intel Xeon)."]}}